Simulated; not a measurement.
{"material": "monolayer PdSe₂ on Pb(111)", "family": "contacts to monolayer semiconductors", "design": {"channel": "PdSe2", "contact": "Pb", "face": null}, "system": "monolayer PdSe₂ on Pb(111)", "channel": "PdSe₂", "contact": "Pb", "contact_structure": "fcc", "contact_face": "(111)", "method": "One unstrained sheet on a slab of the contact, relaxed in r²SCAN+rVV10 by our DFT code, with 0.1 eV of Gaussian smearing, from a structure that the learned potential PET-MAD had chosen and relaxed. The free sheet's HSE06 band edges, with spin–orbit shifts from r²SCAN in VASP, are placed by the electrostatic potential at the sheet's innermost atoms. The values are the cells' weighted mean.", "check_against_measurements": {"summary": "Against published spectra of 18 monolayers on clean conductors (such as those of Bruix et al.), hole barriers were 0.20 eV off (root mean square, and 0.64 at worst), and the change from one channel to another 0.13 eV off, while three monolayer transistors' electron barriers (Xing et al. and Liu et al.) were 0.16 to 0.63 eV under the calculated ones. The change from one contact to another is much less sure: in those spectra it was 0.23 eV off, no better than predicting no change (0.20), and in devices, mostly of thicker flakes that were calculated as one sheet, it was 0.34 eV off against 0.42, a gain that rests on one laboratory's series, with only 5 of 14 large calculated changes measured at half their size or more. One more measured contact gave no result, as its relaxation didn't settle. A later comparison, with one spectrum each of MoSSe, WSSe, PtTe₂, phosphorene, arsenene and PbI₂ (such as that of Sakano et al.), was worse: their hole barriers were 0.38 eV off (0.73 for phosphorene), and a change of channel 0.41 eV, against 0.73 for predicting none. Beyond those, only the dichalcogenides of Mo and W, PtSe₂, InSe and GaSe were compared. The other properties, the metallic compounds and most of the other contacts weren't.", "properties": {"electron barrier": {"bar": "missed, with an error of 0.23 eV in a change of contact in spectra, against 0.20 for predicting no change, though it met the bar in devices and, over all the spectra, for a change of channel", "least_change_taken_as_resolved": "0.45 eV"}, "hole barrier": {"bar": "missed, with an error of 0.23 eV in a change of contact in spectra, against 0.20 for predicting no change, though it met the bar in devices and, over all the spectra, for a change of channel", "least_change_taken_as_resolved": "0.45 eV"}}, "failed": {"a barrier's change between two contacts, against spectra": "an error in a change of 0.23 eV, against a bar of 0.40 and 0.20 for predicting no change, though it beat that against devices"}}, "limits": "This is an ideal, clean and static contact to an undoped sheet, unlike a metal that is evaporated straight onto one. The free sheet's edges are moved rigidly, which leaves out the contact's screening of the gap and the mixing of their states. Barriers read from transistors can be far lower. Only pure Fe, Co and Ni have spin, and no charge density wave is looked for, though a contact's free top layer can relax into one. The sheet can shift one thin slab's work function by up to about 0.3 eV.", "definitions": "The electron barrier is the sheet's conduction edge less the Fermi level, and the hole barrier the Fermi level less its valence edge. The spacing is between the two facing planes of atoms. The work of separation parts the two without letting either relax.", "free_sheet": {"structure": "pentagonal", "lattice_A": [5.642, 5.847], "ionisation_energy_eV": 5.971, "electron_affinity_eV": 3.726}, "values": {"electron_barrier_eV": 0.681, "hole_barrier_eV": 1.564, "work_function_of_slab_underside_eV": 3.895, "vacuum_level_change_on_adding_sheet_eV": 0.594, "rigid_work_of_separation_J_per_m2": 0.474, "spacing_between_outer_planes_A": 2.932}, "cells": [{"contact_thickness": "4 planes", "contact_strains": [0.0292, 0.0052], "area_A2": 164.92, "weight": 0.5, "values": {"electron_barrier_eV": 0.75, "hole_barrier_eV": 1.495, "work_function_of_slab_underside_eV": 4.019, "vacuum_level_change_on_adding_sheet_eV": 0.535, "rigid_work_of_separation_J_per_m2": 0.45, "spacing_between_outer_planes_A": 2.958}, "largest_force_eV_per_A": 0.021, "structure_from_learned_potential": {"cell_A": [[-11.283, 5.847, 0.0], [-5.642, -11.693, 0.0], [0.0, 0.0, 27.036]], "symbols": ["Se", "Se", "Pd", "Pd", "Se", "Se", "Se", "Se", "Pd", "Pd", "Se", "Se", "Se", "Se", "Pd", "Pd", "Se", "Se", "Se", "Se", "Pd", "Pd", "Se", "Se", "Se", "Se", "Pd", "Pd", "Se", "Se", "Pb", "Pb", "Pb", "Pb", "Pb", "Pb", "Pb", "Pb", "Pb", "Pb", "Pb", "Pb", "Pb", "Pb", "Pb", "Pb", "Pb", "Pb", "Pb", "Pb", "Pb", "Pb", "Pb", "Pb", "Pb", "Pb", "Pb", "Pb", "Pb", "Pb", "Pb", "Pb", "Pb", "Pb", "Pb", "Pb", "Pb", "Pb", "Pb", "Pb", "Pb", "Pb", "Pb", "Pb", "Pb", "Pb", "Pb", "Pb", "Pb", "Pb", "Pb", "Pb", "Pb", "Pb", "Pb", "Pb", "Pb", "Pb", "Pb", "Pb"], "positions_A": [[-11.884, -5.774, 20.01], [-10.27, -2.833, 19.923], [-9.725, -5.073, 19.095], [-6.884, -2.14, 18.891], [-9.16, -1.459, 18.289], [-7.545, -4.404, 18.238], [-11.896, 0.078, 19.932], [-10.265, 2.984, 20.008], [-9.704, 0.784, 19.099], [-6.847, 3.71, 19.181], [-9.087, 4.4, 18.494], [-7.476, 1.495, 18.355], [-6.258, -5.74, 19.744], [-4.708, -2.878, 19.733], [-4.052, -5.069, 18.899], [-1.177, -2.14, 19.207], [-3.361, -1.426, 18.412], [-1.762, -4.368, 18.375], [-6.281, 0.047, 19.821], [-4.627, 3.01, 19.941], [-4.053, 0.787, 19.123], [-1.219, 3.704, 19.046], [-3.482, 4.363, 18.337], [-1.799, 1.425, 18.401], [-0.62, 0.098, 20.036], [0.983, 3.059, 19.918], [1.575, 0.797, 19.216], [4.443, 3.701, 19.115], [2.224, 4.336, 18.301], [3.811, 1.441, 18.476], [-0.034, -0.013, 15.463], [-3.42, -1.228, 15.385], [-4.189, -4.705, 15.541], [-4.889, -8.246, 15.471], [-6.019, 1.158, 15.474], [-6.733, -2.278, 15.516], [-7.491, -5.874, 15.401], [-8.32, -9.372, 15.378], [-8.708, 3.506, 15.437], [-9.476, 0.009, 15.385], [-10.162, -3.574, 15.442], [-10.942, -7.055, 15.474], [-12.061, 2.305, 15.448], [-12.752, -1.232, 15.441], [-13.539, -4.728, 15.419], [-14.919, -6.236, 12.694], [-1.379, -1.559, 12.694], [-13.414, 0.78, 12.694], [-14.167, -2.728, 12.694], [-4.012, 0.78, 12.694], [-4.764, -2.728, 12.694], [-5.516, -6.236, 12.694], [-6.268, -9.744, 12.694], [-6.644, 3.118, 12.694], [-7.397, -0.39, 12.694], [-8.149, -3.898, 12.694], [-8.901, -7.406, 12.694], [-10.029, 1.949, 12.694], [-10.782, -1.559, 12.694], [-11.534, -5.067, 12.694], [-12.913, -6.626, 9.694], [-10.656, 3.898, 9.694], [-11.408, 0.39, 9.694], [-12.161, -3.118, 9.694], [-2.006, 0.39, 9.694], [-2.758, -3.118, 9.694], [-3.51, -6.626, 9.694], [-15.546, -4.288, 9.694], [-10.28, -8.965, 9.694], [-5.391, -0.78, 9.694], [-6.143, -4.288, 9.694], [-6.895, -7.795, 9.694], [-8.024, 1.559, 9.694], [-8.776, -1.949, 9.694], [-9.528, -5.457, 9.694], [-10.907, -7.016, 7.0], [-8.65, 3.508, 7.0], [-9.403, 0.0, 7.0], [-10.155, -3.508, 7.0], [-5.642, -11.693, 7.0], [-12.035, 2.339, 7.0], [-12.788, -1.169, 7.0], [-13.54, -4.677, 7.0], [-8.274, -9.354, 7.0], [-3.385, -1.169, 7.0], [-4.137, -4.677, 7.0], [-4.889, -8.185, 7.0], [-6.018, 1.169, 7.0], [-6.77, -2.339, 7.0], [-7.522, -5.847, 7.0]]}, "structure_after_dft": {"cell_A": [[-11.283, 5.847, 0.0], [-5.642, -11.693, 0.0], [0.0, 0.0, 27.036]], "symbols": ["Se", "Se", "Pd", "Pd", "Se", "Se", "Se", "Se", "Pd", "Pd", "Se", "Se", "Se", "Se", "Pd", "Pd", "Se", "Se", "Se", "Se", "Pd", "Pd", "Se", "Se", "Se", "Se", "Pd", "Pd", "Se", "Se", "Pb", "Pb", "Pb", "Pb", "Pb", "Pb", "Pb", "Pb", "Pb", "Pb", "Pb", "Pb", "Pb", "Pb", "Pb", "Pb", "Pb", "Pb", "Pb", "Pb", "Pb", "Pb", "Pb", "Pb", "Pb", "Pb", "Pb", "Pb", "Pb", "Pb", "Pb", "Pb", "Pb", "Pb", "Pb", "Pb", "Pb", "Pb", "Pb", "Pb", "Pb", "Pb", "Pb", "Pb", "Pb", "Pb", "Pb", "Pb", "Pb", "Pb", "Pb", "Pb", "Pb", "Pb", "Pb", "Pb", "Pb", "Pb", "Pb", "Pb"], "positions_A": [[-11.857, -5.789, 19.978], [-10.3, -2.85, 19.908], [-9.71, -5.06, 19.063], [-6.869, -2.131, 18.952], [-9.134, -1.462, 18.29], [-7.508, -4.378, 18.259], [-11.88, 0.061, 19.908], [-10.293, 2.964, 19.969], [-9.699, 0.782, 19.06], [-6.85, 3.714, 19.138], [-9.091, 4.41, 18.472], [-7.466, 1.494, 18.357], [-6.253, -5.767, 19.788], [-4.72, -2.892, 19.84], [-4.064, -5.059, 18.951], [-1.194, -2.14, 19.173], [-3.405, -1.444, 18.438], [-1.792, -4.36, 18.365], [-6.254, 0.052, 19.858], [-4.642, 3.001, 19.901], [-4.048, 0.789, 19.106], [-1.219, 3.706, 19.025], [-3.465, 4.386, 18.311], [-1.802, 1.437, 18.374], [-0.606, 0.076, 20.004], [0.961, 3.035, 19.906], [1.58, 0.797, 19.186], [4.432, 3.712, 19.082], [2.202, 4.368, 18.293], [3.815, 1.453, 18.455], [-0.039, -0.016, 15.43], [-3.417, -1.215, 15.354], [-4.185, -4.658, 15.46], [-5.024, -8.271, 15.425], [-5.969, 1.119, 15.423], [-6.714, -2.217, 15.461], [-7.517, -5.886, 15.355], [-8.387, -9.301, 15.345], [-8.695, 3.516, 15.388], [-9.51, 0.101, 15.386], [-10.215, -3.628, 15.422], [-11.075, -6.987, 15.434], [-12.079, 2.371, 15.396], [-12.708, -1.194, 15.405], [-13.657, -4.673, 15.366], [-14.919, -6.236, 12.652], [-1.379, -1.559, 12.652], [-13.414, 0.78, 12.652], [-14.167, -2.728, 12.652], [-4.012, 0.78, 12.652], [-4.764, -2.728, 12.652], [-5.516, -6.236, 12.652], [-6.268, -9.744, 12.652], [-6.644, 3.118, 12.652], [-7.397, -0.39, 12.652], [-8.149, -3.898, 12.652], [-8.901, -7.406, 12.652], [-10.029, 1.949, 12.652], [-10.782, -1.559, 12.652], [-11.534, -5.067, 12.652], [-12.913, -6.626, 9.75], [-10.656, 3.898, 9.75], [-11.408, 0.39, 9.75], [-12.161, -3.118, 9.75], [-2.006, 0.39, 9.75], [-2.758, -3.118, 9.75], [-3.51, -6.626, 9.75], [-15.546, -4.288, 9.75], [-10.28, -8.965, 9.75], [-5.391, -0.78, 9.75], [-6.143, -4.288, 9.75], [-6.895, -7.795, 9.75], [-8.024, 1.559, 9.75], [-8.776, -1.949, 9.75], [-9.528, -5.457, 9.75], [-10.907, -7.016, 7.055], [-8.65, 3.508, 7.055], [-9.403, 0.0, 7.055], [-10.155, -3.508, 7.055], [-5.642, -11.693, 7.055], [-12.035, 2.339, 7.055], [-12.788, -1.169, 7.055], [-13.54, -4.677, 7.055], [-8.274, -9.354, 7.055], [-3.385, -1.169, 7.055], [-4.137, -4.677, 7.055], [-4.889, -8.185, 7.055], [-6.018, 1.169, 7.055], [-6.77, -2.339, 7.055], [-7.522, -5.847, 7.055]]}}, {"contact_thickness": "5 planes", "contact_strains": [0.0292, 0.0052], "area_A2": 164.92, "weight": 0.5, "values": {"electron_barrier_eV": 0.612, "hole_barrier_eV": 1.633, "work_function_of_slab_underside_eV": 3.772, "vacuum_level_change_on_adding_sheet_eV": 0.653, "rigid_work_of_separation_J_per_m2": 0.498, "spacing_between_outer_planes_A": 2.906}, "largest_force_eV_per_A": 0.016, "structure_from_learned_potential": {"cell_A": [[-11.283, 5.847, 0.0], [-5.642, -11.693, 0.0], [0.0, 0.0, 29.839]], "symbols": ["Se", "Se", "Pd", "Pd", "Se", "Se", "Se", "Se", "Pd", "Pd", "Se", "Se", "Se", "Se", "Pd", "Pd", "Se", "Se", "Se", "Se", "Pd", "Pd", "Se", "Se", "Se", "Se", "Pd", "Pd", "Se", "Se", "Pb", "Pb", "Pb", "Pb", "Pb", "Pb", "Pb", "Pb", "Pb", "Pb", "Pb", "Pb", "Pb", "Pb", "Pb", "Pb", "Pb", "Pb", "Pb", "Pb", "Pb", "Pb", "Pb", "Pb", "Pb", "Pb", "Pb", "Pb", "Pb", "Pb", "Pb", "Pb", "Pb", "Pb", "Pb", "Pb", "Pb", "Pb", "Pb", "Pb", "Pb", "Pb", "Pb", "Pb", "Pb", "Pb", "Pb", "Pb", "Pb", "Pb", "Pb", "Pb", "Pb", "Pb", "Pb", "Pb", "Pb", "Pb", "Pb", "Pb", "Pb", "Pb", "Pb", "Pb", "Pb", "Pb", "Pb", "Pb", "Pb", "Pb", "Pb", "Pb", "Pb", "Pb", "Pb"], "positions_A": [[-22.535, -13.87, 22.839], [-20.931, -10.903, 22.725], [-20.346, -13.167, 22.012], [-17.472, -10.262, 21.865], [-19.704, -9.635, 21.083], [-18.124, -12.52, 21.245], [-22.525, -8.002, 22.516], [-20.983, -5.143, 22.467], [-20.321, -7.338, 21.656], [-17.439, -4.41, 21.995], [-19.607, -3.69, 21.174], [-18.027, -6.632, 21.146], [-16.873, -13.898, 22.753], [-15.262, -10.954, 22.67], [-14.717, -13.19, 21.839], [-11.87, -10.257, 21.615], [-14.15, -9.577, 21.031], [-12.533, -12.531, 20.988], [-16.875, -8.046, 22.69], [-15.241, -5.142, 22.78], [-14.689, -7.335, 21.846], [-11.839, -4.406, 21.912], [-14.09, -3.712, 21.255], [-12.47, -6.618, 21.079], [-11.267, -8.07, 22.544], [-9.622, -5.109, 22.677], [-9.038, -7.324, 21.858], [-6.2, -4.41, 21.83], [-8.456, -3.752, 21.089], [-6.767, -6.69, 21.181], [-0.04, -0.053, 18.25], [-3.466, -1.192, 18.366], [-4.122, -4.745, 18.268], [-4.929, -8.194, 18.258], [-5.983, 1.279, 18.35], [-6.716, -2.346, 18.192], [-7.558, -5.869, 18.162], [-8.308, -9.446, 18.183], [-8.744, 3.52, 18.159], [-9.419, -0.092, 18.229], [-10.182, -3.569, 18.282], [-10.894, -7.025, 18.284], [-12.001, 2.265, 18.245], [-12.772, -1.224, 18.23], [-13.603, -4.658, 18.228], [-14.919, -6.236, 15.464], [-1.379, -1.559, 15.464], [-13.414, 0.78, 15.464], [-14.167, -2.728, 15.464], [-4.012, 0.78, 15.464], [-4.764, -2.728, 15.464], [-5.516, -6.236, 15.464], [-6.268, -9.744, 15.464], [-6.644, 3.118, 15.464], [-7.397, -0.39, 15.464], [-8.149, -3.898, 15.464], [-8.901, -7.406, 15.464], [-10.029, 1.949, 15.464], [-10.782, -1.559, 15.464], [-11.534, -5.067, 15.464], [-12.913, -6.626, 12.622], [-10.656, 3.898, 12.622], [-11.408, 0.39, 12.622], [-12.161, -3.118, 12.622], [-2.006, 0.39, 12.622], [-2.758, -3.118, 12.622], [-3.51, -6.626, 12.622], [-15.546, -4.288, 12.622], [-10.28, -8.965, 12.622], [-5.391, -0.78, 12.622], [-6.143, -4.288, 12.622], [-6.895, -7.795, 12.622], [-8.024, 1.559, 12.622], [-8.776, -1.949, 12.622], [-9.528, -5.457, 12.622], [-10.907, -7.016, 9.694], [-8.65, 3.508, 9.694], [-9.403, 0.0, 9.694], [-10.155, -3.508, 9.694], [-5.642, -11.693, 9.694], [-12.035, 2.339, 9.694], [-12.788, -1.169, 9.694], [-13.54, -4.677, 9.694], [-8.274, -9.354, 9.694], [-3.385, -1.169, 9.694], [-4.137, -4.677, 9.694], [-4.889, -8.185, 9.694], [-6.018, 1.169, 9.694], [-6.77, -2.339, 9.694], [-7.522, -5.847, 9.694], [-8.901, -7.406, 7.0], [-6.644, 3.118, 7.0], [-7.397, -0.39, 7.0], [-8.149, -3.898, 7.0], [-14.919, -6.236, 7.0], [-10.029, 1.949, 7.0], [-10.782, -1.559, 7.0], [-11.534, -5.067, 7.0], [-6.268, -9.744, 7.0], [-1.379, -1.559, 7.0], [-13.414, 0.78, 7.0], [-14.167, -2.728, 7.0], [-4.012, 0.78, 7.0], [-4.764, -2.728, 7.0], [-5.516, -6.236, 7.0]]}, "structure_after_dft": {"cell_A": [[-11.283, 5.847, 0.0], [-5.642, -11.693, 0.0], [0.0, 0.0, 29.839]], "symbols": ["Se", "Se", "Pd", "Pd", "Se", "Se", "Se", "Se", "Pd", "Pd", "Se", "Se", "Se", "Se", "Pd", "Pd", "Se", "Se", "Se", "Se", "Pd", "Pd", "Se", "Se", "Se", "Se", "Pd", "Pd", "Se", "Se", "Pb", "Pb", "Pb", "Pb", "Pb", "Pb", "Pb", "Pb", "Pb", "Pb", "Pb", "Pb", "Pb", "Pb", "Pb", "Pb", "Pb", "Pb", "Pb", "Pb", "Pb", "Pb", "Pb", "Pb", "Pb", "Pb", "Pb", "Pb", "Pb", "Pb", "Pb", "Pb", "Pb", "Pb", "Pb", "Pb", "Pb", "Pb", "Pb", "Pb", "Pb", "Pb", "Pb", "Pb", "Pb", "Pb", "Pb", "Pb", "Pb", "Pb", "Pb", "Pb", "Pb", "Pb", "Pb", "Pb", "Pb", "Pb", "Pb", "Pb", "Pb", "Pb", "Pb", "Pb", "Pb", "Pb", "Pb", "Pb", "Pb", "Pb", "Pb", "Pb", "Pb", "Pb", "Pb"], "positions_A": [[-22.526, -13.885, 22.719], [-20.959, -10.93, 22.62], [-20.34, -13.167, 21.902], [-17.476, -10.252, 21.791], [-19.7, -9.601, 20.998], [-18.11, -12.508, 21.173], [-22.523, -8.035, 22.472], [-20.998, -5.17, 22.531], [-20.33, -7.331, 21.639], [-17.461, -4.409, 21.894], [-19.663, -3.721, 21.139], [-18.052, -6.63, 21.08], [-16.836, -13.918, 22.661], [-15.286, -10.977, 22.617], [-14.695, -13.177, 21.742], [-11.856, -10.247, 21.63], [-14.126, -9.573, 21.0], [-12.498, -12.492, 20.933], [-16.865, -8.058, 22.628], [-15.273, -5.148, 22.683], [-14.688, -7.331, 21.776], [-11.841, -4.402, 21.802], [-14.091, -3.703, 21.165], [-12.47, -6.62, 21.021], [-11.24, -8.059, 22.52], [-9.633, -5.12, 22.552], [-9.033, -7.329, 21.769], [-6.203, -4.412, 21.712], [-8.434, -3.722, 20.973], [-6.78, -6.683, 21.055], [-0.02, -0.044, 18.152], [-3.423, -1.171, 18.219], [-4.163, -4.79, 18.173], [-4.927, -8.213, 18.163], [-5.997, 1.233, 18.2], [-6.706, -2.404, 18.124], [-7.606, -5.832, 18.071], [-8.27, -9.449, 18.09], [-8.72, 3.533, 18.103], [-9.404, -0.117, 18.175], [-10.245, -3.541, 18.167], [-10.841, -7.089, 18.176], [-11.976, 2.305, 18.17], [-12.817, -1.205, 18.116], [-13.574, -4.681, 18.119], [-14.919, -6.236, 15.441], [-1.379, -1.559, 15.441], [-13.414, 0.78, 15.441], [-14.167, -2.728, 15.441], [-4.012, 0.78, 15.441], [-4.764, -2.728, 15.441], [-5.516, -6.236, 15.441], [-6.268, -9.744, 15.441], [-6.644, 3.118, 15.441], [-7.397, -0.39, 15.441], [-8.149, -3.898, 15.441], [-8.901, -7.406, 15.441], [-10.029, 1.949, 15.441], [-10.782, -1.559, 15.441], [-11.534, -5.067, 15.441], [-12.913, -6.626, 12.639], [-10.656, 3.898, 12.639], [-11.408, 0.39, 12.639], [-12.161, -3.118, 12.639], [-2.006, 0.39, 12.639], [-2.758, -3.118, 12.639], [-3.51, -6.626, 12.639], [-15.546, -4.288, 12.639], [-10.28, -8.965, 12.639], [-5.391, -0.78, 12.639], [-6.143, -4.288, 12.639], [-6.895, -7.795, 12.639], [-8.024, 1.559, 12.639], [-8.776, -1.949, 12.639], [-9.528, -5.457, 12.639], [-10.907, -7.016, 9.794], [-8.65, 3.508, 9.794], [-9.403, 0.0, 9.794], [-10.155, -3.508, 9.794], [-5.642, -11.693, 9.794], [-12.035, 2.339, 9.794], [-12.788, -1.169, 9.794], [-13.54, -4.677, 9.794], [-8.274, -9.354, 9.794], [-3.385, -1.169, 9.794], [-4.137, -4.677, 9.794], [-4.889, -8.185, 9.794], [-6.018, 1.169, 9.794], [-6.77, -2.339, 9.794], [-7.522, -5.847, 9.794], [-8.901, -7.406, 7.156], [-6.644, 3.118, 7.156], [-7.397, -0.39, 7.156], [-8.149, -3.898, 7.156], [-14.919, -6.236, 7.156], [-10.029, 1.949, 7.156], [-10.782, -1.559, 7.156], [-11.534, -5.067, 7.156], [-6.268, -9.744, 7.156], [-1.379, -1.559, 7.156], [-13.414, 0.78, 7.156], [-14.167, -2.728, 7.156], [-4.012, 0.78, 7.156], [-4.764, -2.728, 7.156], [-5.516, -6.236, 7.156]]}}], "run_times": ["starting structure from the learned potential PET-MAD, 2 runs (90 to 105 atoms): 44 to 68 s each on 16 vCPUs (AMD EPYC).", "r²SCAN+rVV10 relaxation in our DFT code (90 atoms): 1,219 s on 16 vCPUs (AMD EPYC).", "r²SCAN+rVV10 single point in our DFT code, 2 runs (90 to 105 atoms): 134 to 151 s each on 60 vCPUs (AMD EPYC).", "r²SCAN+rVV10 single points on the whole and its two parts in our DFT code (90 atoms): 610 s on 16 vCPUs (Intel Xeon).", "r²SCAN+rVV10 relaxation in our DFT code (105 atoms): 722 s on 60 vCPUs (Intel Xeon).", "r²SCAN+rVV10 single points on the whole and its two parts in our DFT code (105 atoms): 437 s on 60 vCPUs (Intel Xeon)."]}